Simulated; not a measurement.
{"formula": "C14H30N8O4Pt", "space_group": "P-1", "property": "band gap under pressure", "method": {"name": "r²SCAN+rVV10, from cells of slightly less and more volume with the shape and atoms relaxed, at 0 K", "program": "dft", "known_error": "In our tests of r²SCAN on nine mostly stiff crystals without moments, the gap's dE/d ln V was on average 1.0 eV from the measured one and its dE/dP 7 meV per GPa, though a soft crystal's error per GPa can be many times that."}, "notes": ["Its molecules, chains or layers are only weakly bound to one another, so the modulus, and any slope per GPa, is rough.", "The slopes leave out spin–orbit coupling, which can change them.", "The remaining notes are on the crystal's structure and ground state.", "In a crystal of molecules, the gap in r²SCAN+rVV10 was typically 35 to 45% narrower than by G₀W₀ in our tests."], "caution": "Some of these results are doubtful; see the notes after them.", "structure": {"cell": {"a": 6.872, "b": 7.337, "c": 9.814, "alpha": 109.59, "beta": 99.74, "gamma": 97.18}, "sites": [["Pt", "1a", 0, 0, 0], ["C", "2i", 0.1528, 0.4079, 0.6973], ["C", "2i", 0.157, 0.742, 0.74], ["C", "2i", 0.2356, 0.7232, 0.6103], ["C", "2i", 0.2609, 0.1925, 0.4836], ["C", "2i", 0.2679, 0.5447, 0.5304], ["C", "2i", 0.3707, 0.3094, 0.1022], ["C", "2i", 0.3765, 0.8044, 0.1827], ["O", "2i", 0.1117, 0.2559, 0.7284], ["O", "2i", 0.2965, 0.7525, 0.2917], ["N", "2i", 0.1188, 0.9124, 0.8204], ["N", "2i", 0.1184, 0.582, 0.7784], ["N", "2i", 0.1539, 0.2777, 0.0371], ["N", "2i", 0.2325, 0.3868, 0.5728], ["H", "2i", 0.0851, 0.3756, 0.1058], ["H", "2i", 0.147, 1.0172, 0.7762], ["H", "2i", 0.1353, 0.2987, 0.9377], ["H", "2i", 0.1272, 0.0822, 0.4639], ["H", "2i", 0.1536, 0.7587, 0.2762], ["H", "2i", 0.2641, 0.8462, 0.5743], ["H", "2i", 0.2831, 0.1958, 0.3773], ["H", "2i", 0.2971, 0.7083, 0.0694], ["H", "2i", 0.3206, 0.5193, 0.4289], ["H", "2i", 0.3698, 0.9569, 0.193], ["H", "2i", 0.3921, 0.1538, 0.539], ["H", "2i", 0.3919, 0.3137, 0.2158], ["H", "2i", 0.4333, 0.1876, 0.0388], ["H", "2i", 0.4512, 0.4478, 0.1031], ["H", "2i", 0.4658, 0.2101, 0.8009]], "relaxed_in": "r²SCAN+rVV10", "starting_structure": "a measured one from the Crystallography Open Database"}, "values": {"gap_slope_with_pressure_meV_per_GPa": -52.6, "gap_slope_with_log_volume_eV": 0.9, "least_direct_gap_slope_with_log_volume_eV": 1.2, "hydrostatic_bulk_modulus_GPa": 17.0}, "ground_state": {"method": "r²SCAN+rVV10", "program": "dft", "energy_above_hull_meV_per_atom": 138, "band_gap_eV": 2.64, "band_gap_with_spin_orbit_eV": 2.56, "magnetic_order": "none"}, "notes_on_the_results": {"notes": ["With 2% less and more volume (steps of 0.02 in ln V), and the shape and atoms relaxed, the pressure changes by +0.37 and −0.31 GPa, which is a bulk modulus of 17.0 GPa. Each 1% of volume changes a by 0.30%, b by 0.22% and c by 0.35%, and the angles too.", "The r²SCAN+rVV10 gap changes by −18 meV when squeezed and by +18 meV when stretched, so dE/d ln V is 0.90 eV and dE/dP is −52.6 meV per GPa.", "The least direct gap changes by −25 meV when squeezed and by +23 meV when stretched, so its dE/d ln V is 1.20 eV and its dE/dP is −70.4 meV per GPa.", "A slope of under 1 eV in the volume is within the method's error, so even its sign is unsure.", "The remaining notes are on the crystal's structure and ground state.", "Its volume ends 6% smaller than in the measured structure from which it began. The calculation leaves out thermal and zero-point expansion."]}, "run_times": {"this_property": ["r²SCAN+rVV10 relaxation in a fixed cell, 11 runs (57 atoms, 100 k-points): from 37 s (1 step) to 2.4 min (10 steps) on 16 vCPUs, summing to 15 min.", "r²SCAN+rVV10 single point with band energies, 3 runs (57 atoms, bands at 53 k-points): from 21 s (30 k-points) to 28 s (24 k-points) on 16 vCPUs (Intel Xeon), summing to 74 s.", "Together these used 4.4 vCPU-hours."]}}